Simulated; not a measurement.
{"formula": "Nd2B8O15", "space_group": "P2/c", "property": "refractive index and optical absorption", "method": {"name": "r²SCAN by independent particles, moved to HSE06's gap, without excitons, local fields, phonons or spin–orbit coupling", "program": "our DFT code", "known_error": "We have no test with 4f electrons held in the core, and in our tests on 54 other crystals with direct gaps over 1.2 eV, it missed the refractive index measured below the gap by 3% on average."}, "notes": ["The 4f electrons of Nd are held in the core, so every transition from or to them is missing, and the real crystal can absorb light below these onsets.", "The onsets share the error of HSE06's gap. In our tests on 19 crystals other than halides to which it gave over 6 eV, HSE06 missed the measured gap, mostly an edge of absorption, by 0.65 eV on average, and was usually too narrow.", "Coordinates of k are in the reciprocal axes of the conventional cell.", "The remaining notes are on the crystal's structure and ground state.", "Nd is calculated as trivalent, with its 4f electrons held in the core, so their moment and levels are left out. Its PAW file is pslibrary's, regenerated with an added f projector that was set by agreement with VASP.", "The gap in r²SCAN is usually too narrow, but the 4f levels that are left out, above all Pr's and Tb's, can really lie inside a wide gap, and make the real one narrower still."], "structure": {"cell": {"a": 9.115, "b": 4.199, "c": 12.467, "beta": 116.95}, "sites": [["Nd", "4g", 0.1417, 0.2391, 0.4476], ["B", "4g", 0.1059, 0.2854, 0.7037], ["B", "4g", 0.283, 0.2294, 0.234], ["B", "4g", 0.4057, 0.2844, 0.8734], ["B", "4g", 0.4126, 0.2078, 0.0852], ["O", "2e", 0, 0.8531, 0.25], ["O", "4g", 0.0253, 0.2433, 0.5777], ["O", "4g", 0.1397, 0.3774, 0.2358], ["O", "4g", 0.2768, 0.1206, 0.7628], ["O", "4g", 0.2853, 0.2749, 0.1213], ["O", "4g", 0.3372, 0.3108, 0.9587], ["O", "4g", 0.4279, 0.3761, 0.3389], ["O", "4g", 0.4413, 0.1302, 0.5883]], "relaxed_in": "r²SCAN", "starting_structure": "a calculated one from the Materials Project"}, "values": {"refractive_index_at_long_wavelengths": 1.79, "electronic_permittivity": 3.19, "refractive_index_at_589_nm": 1.8, "birefringence_at_long_wavelengths": 0.008, "birefringence_at_589_nm": 0.008, "abbe_number": 76, "onset_of_direct_absorption_at_1_per_μm_eV": 7.26, "onset_above_band_gap_eV": 0.25, "onset_of_direct_absorption_at_10_per_μm_eV": 7.75, "direct_absorption_at_589_nm_per_μm": 0, "efficiency_of_an_ideal_solar_cell_0.5_μm_thick_by_direct_absorption_percent": 0.0}, "ground_state": {"method": "r²SCAN", "program": "our DFT code", "energy_above_hull_meV_per_atom": 10, "magnetic_order_without_4f_moments": "none"}, "notes_on_the_results": {"notes": ["Every transition is moved up by 1.18 eV, which makes the least direct gap 7.01 eV, as in HSE06. That is also its band gap.", "The transition across r²SCAN's least direct gap, at the zone-boundary point k = (0.5, 0, 0), is forbidden or nearly so: its Kane energy 2|p|²/m is under 0.01 eV. The first transition at that point whose mean Kane energy is 1 eV or more lies 1.82 eV higher.", "Some polarisation reaches 1 per μm at 7.23 eV, and at 7.58 eV all of them do, a spread of 0.35 eV. The first polarisation lies at 3° from c and the last nearly perpendicular to the bc plane, 85° apart.", "Up to 14 eV, the mean ε₂, smoothed by 0.1 eV, has a peak of 3.3 at 9.8 eV."]}, "run_times": {"this_property": ["Our DFT code, HSE06 single point with band energies (50 atoms, 18 k-points, bands at 6 k-points): 6.6 min on 16 vCPUs (AMD EPYC).", "Our DFT code, r²SCAN single point with independent-particle optics (50 atoms, 48 k-points, 273 bands, k·p interpolation between the k-points): 54 s on 16 vCPUs (AMD EPYC).", "Our DFT code, r²SCAN single point with independent-particle optics (50 atoms, 48 k-points, 1 k-point for the optics, 102 empty bands): 24 s on 16 vCPUs (AMD EPYC).", "Together these used 2.1 vCPU-hours."]}}